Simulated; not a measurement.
{"film": "amorphous In–Ga oxide (In:Ga = 1:2)", "defect": "one added H", "method": "Plane-wave PAW DFT in VASP 6.6.1, with the potentials In_d, Ga_d_GW, Zn, O and H, at 450 eV, in a periodic amorphous cell of about 72 metal atoms, made self-consistent at the one k-point (¼, ¼, ¼). Each run begins with a rough one in PBEsol, which in a charged cell gives a BRMIX warning, as it starts from neutral atoms. Every run is a single point at a structure that r²SCAN relaxed in our DFT code, in a cell that a learned potential had quenched. A defect's structure is a minimum from a search about one site. It needn't be the lowest there, nor its charge the stable one. The cell has one defect for about 100 O, and a uniform background cancels any charge. Its O are matched to the perfect film's by the least movement, which also names any vacant site, and a distance from the defect is from the nearest of that site and its H. r²SCAN and LAK are meta-GGAs, and HSE06 is a screened hybrid. A quadrupole coupling, as NMR sees it, is C_Q = eQV_zz/h, where V_zz is the largest principal value in size of the electric field gradient at the nucleus, with the atoms at rest and no spin. η is that tensor's asymmetry, from 0 to 1, and near 1 the sign of C_Q means little. Q is 2.85783 for ²H, −25.58 for ¹⁷O, 772 for ¹¹⁵In, 107 for ⁷¹Ga and 122 for ⁶⁷Zn, in mb (Pyykkö, Mol. Phys. 116, 1328, 2018), the last good to 8%. The cores are frozen, so their polarisation is left out. The atoms described are any H, any hydroxyl's O, the nearest metal to any H on metal and, where electrons are trapped, the nearby metal or pair of metals whose spheres gain most s electrons in r²SCAN. Beside an H, those must also match the metals that hold the electrons in our DFT code. If that leaves no O or no metal, the most changed one is added, which is that within 4 Å whose 1s level the defect moves most, up or down. In, Ga and Zn count as bonded to O within 2.65, 2.35 and 2.5 Å, and to H within 2.45, 2.2 and 2.25, and H to O within 1.3.", "film's_making": "The film is modelled by 8 cubic, periodic and stoichiometric cells of 180 atoms, with no surface and no hydrogen of their own. A learned potential cooled each from a melt, at 10 K/ps from 1,900 to 700 K, at no pressure. r²SCAN relaxed the cells to zero pressure, though a cube keeps a shear stress of about 1 GPa, and aged them: it put a vacancy (neutral, and +2) or a proton at each O, or a hydride beside each metal atom, relaxed, undid that and relaxed again, and kept any form that was over 0.04 eV lower with no O–O or metal–metal bond. A wider search can still find lower ones. A sputtered or ALD film isn't made so, and its structure may differ.", "known_errors": "Against PySCF's r²SCAN with all electrons in 11 small molecules, the gradients at In, Ga and Zn were on average 10 to 12% too small with the usual potentials, and 2 to 4% with semicore ones, which free the next s and p shells. With either they were about 4% too small at O, and 3% too large at H. In four cells of amorphous InGaZnO₄, semicore potentials raised In's by 10%, Ga's by 9% and Zn's by 4%. No value here is corrected for that. In five defects' cells with the usual potentials, a cutoff of 600 eV or four k-points moved an element's in r²SCAN by under 1% on average. No larger cell was tried, and no second code has repeated a film.", "lab_check": "Against seven measured couplings of Zn, Ga and O in crystalline oxides and hydroxides, r²SCAN's median miss was 20%, which misses our bar of 15%, LAK's 20% and HSE06's 18%. r²SCAN's were 20 to 26% too small at three Ga, 43% at the one Zn, and up to 17% too large at three O. With semicore potentials, which we tried afterwards, its median miss was 18%. We found none at In or H, or in a film.", "series": "Quadrupole couplings: added H atoms in amorphous In–Ga oxide (In:Ga = 1:2)", "cell": {"name": "cell 1, site 140", "atoms_with_no_defect": "In24 Ga48 O108", "side_Å": 13.02, "film's_density_g/cm³": 5.82}, "charge": "−1", "hydrogen_is": "a hydroxyl", "atoms_within_4_Å_of_the_defect_or_described_below,_by_their_numbers_in_this_cell,_xyz_in_Å": "H 180: 0.00 0.00 0.00; O 130: -0.82 0.18 -0.48; Ga 24: -1.30 -1.84 -0.66; O 179: -0.34 -2.24 0.89; O 140: 0.66 -1.87 -1.49; Ga 69: -2.26 0.67 0.96; O 169: -1.17 0.00 2.28; In 22: -0.30 1.78 -1.97; Ga 39: 0.02 1.35 2.60; O 125: 1.65 1.00 -2.25; O 176: 1.36 -0.11 2.69; In 5: 2.59 -0.72 -1.45; O 133: 2.96 0.77 0.13; O 121: -1.21 2.47 1.53; Ga 37: -0.36 -1.68 2.69; O 161: -2.91 -1.30 0.35; O 98: 2.70 -1.82 0.62; Ga 65: 2.93 -0.29 1.71; O 96: -3.30 1.24 -0.55; In 23: 1.20 -3.37 0.07; In 0: -0.39 3.76 -0.03; O 115: -2.55 -1.45 -2.41; O 111: -0.11 -0.86 -3.80; O 178: -2.10 1.31 -3.09", "about_this_form": ["A wider search in r²SCAN has since found a lower form at this site and charge.", "Its H is bonded as at charge +1, and metals nearby trap the two further electrons. Except in Ga-rich films with no In, such forms nearly always lie over their site's form at +1 in HSE06, even with the Fermi level at the conduction edge."], "nuclei": [{"nucleus": "²H of atom 180", "is": "a hydroxyl's H", "neighbours_(and_how_many_O_each_metal_has)": "nearest O at 0.969 and 2.43 Å; its O has Ga at 2.08 Å (6 O), Ga at 2.09 Å (6 O), In at 2.26 Å (4 O)", "C_Q_MHz": {"r²SCAN": 0.293, "LAK": 0.293, "HSE06": 0.295}, "η": {"r²SCAN": 0.01, "LAK": 0.01, "HSE06": 0.01}}, {"nucleus": "¹⁷O of atom 130", "is": "a hydroxyl's O", "neighbours_(and_how_many_O_each_metal_has)": "Ga at 2.08 Å (6 O), Ga at 2.09 Å (6 O), In at 2.26 Å (4 O); H at 0.969 Å", "from_the_defect_Å": 0.97, "in_the_perfect_film": "Ga at 1.90 Å (5 O), Ga at 1.96 Å (6 O), In at 2.06 Å (5 O)", "moved_from_there_Å": 0.13, "in_the_perfect_film_in_r²SCAN": {"C_Q_MHz": 5.35, "η": 0.3}, "C_Q_MHz": {"r²SCAN": -6.33, "LAK": -6.7, "HSE06": -6.26}, "η": {"r²SCAN": 0.24, "LAK": 0.2, "HSE06": 0.25}}, {"nucleus": "¹¹⁵In of atom 22", "is": "a metal with a share of the trapped electrons", "neighbours": "O at 2.12, 2.17, 2.26 and 2.37 Å; nearest metal In at 2.77 Å", "from_the_defect_Å": 2.68, "in_the_perfect_film": "O at 2.03, 2.06, 2.11, 2.21 and 2.29 Å; nearest metal Ga at 2.86 Å", "moved_from_there_Å": 0.64, "s_electrons_gained_in_r²SCAN": 0.12, "in_the_perfect_film_in_r²SCAN": {"C_Q_MHz": 356, "η": 0.4}, "C_Q_MHz": {"r²SCAN": 261, "LAK": 267, "HSE06": 278}, "η": {"r²SCAN": 0.48, "LAK": 0.57, "HSE06": 0.51}}, {"nucleus": "¹¹⁵In of atom 0", "is": "a metal with a share of the trapped electrons", "neighbours": "O at 2.06, 2.18, 2.21 and 2.35 Å; nearest metal In at 2.77 Å", "from_the_defect_Å": 3.78, "in_the_perfect_film": "O at 2.05, 2.07, 2.15, 2.18 and 2.26 Å; nearest metal Ga at 3.18 Å", "moved_from_there_Å": 0.1, "s_electrons_gained_in_r²SCAN": 0.11, "in_the_perfect_film_in_r²SCAN": {"C_Q_MHz": 275, "η": 0.22}, "C_Q_MHz": {"r²SCAN": 313, "LAK": 316, "HSE06": 329}, "η": {"r²SCAN": 0.84, "LAK": 0.89, "HSE06": 0.87}}], "other_atoms_within_4_Å": {"columns": "the atom (and its neighbours), its distance from the defect in Å, C_Q in MHz in the perfect film in r²SCAN, the same here in r²SCAN, LAK and HSE06, and η here in r²SCAN", "rows": ["Ga 24 (6 O, was 5 O) 2.35 -13.6 10.3 10.5 10.8 0.61", "O 179 (InGa2) 2.43 4.64 4.74 4.42 4.96 0.41", "O 140 (In2Ga2) 2.49 3.10 3.46 3.34 3.51 0.55", "Ga 69 (6 O) 2.55 29.0 27.2 27.5 28.1 0.71", "O 169 (Ga3) 2.56 4.96 4.60 4.31 4.77 0.50", "Ga 39 (5 O) 2.93 -35.6 -32.6 -32.8 -33.8 0.61", "O 125 (In2Ga2, was In2Ga) 2.96 5.34 3.33 3.16 3.46 0.85", "O 176 (InGa3, was InGa2) 3.02 -3.86 -3.63 -3.44 -3.78 0.15", "In 5 (6 O, was 5 O) 3.06 267 224 221 235 0.98", "O 133 (InGa2) 3.06 5.33 5.05 4.66 5.32 0.71", "O 121 (In2Ga2) 3.15 1.50 1.63 1.55 1.71 0.77", "Ga 37 (6 O, was 5 O) 3.19 14.0 15.9 16.2 16.3 0.41", "O 161 (In2Ga2) 3.21 -1.79 -1.20 -1.04 -1.35 0.80", "O 98 (In2Ga2) 3.31 -2.90 -3.08 -2.92 -3.18 0.86", "Ga 65 (4 O) 3.41 14.6 13.6 13.7 14.3 0.38", "O 96 (InGa3) 3.57 2.63 3.44 3.25 3.57 0.75", "In 23 (6 O, was 5 O) 3.58 379 -282 -278 -297 0.74", "O 115 (In2Ga2, was In2Ga) 3.79 4.20 1.72 1.60 1.79 0.56", "O 111 (Ga3, was InGa3) 3.89 -2.91 6.09 5.70 6.27 0.31", "O 178 (InGa2) 3.96 4.57 5.58 5.28 5.73 0.59"]}, "run_times": ["r²SCAN ground state, with core levels and field gradients, in VASP, 2 runs (180 to 181 atoms): 533 to 741 s each on 16 vCPUs (AMD EPYC).", "LAK ground state, with core levels and field gradients, in VASP (181 atoms): 936 s on 16 vCPUs (AMD EPYC).", "HSE06 ground state, with core levels and field gradients, in VASP (181 atoms): 3,255 s on 16 vCPUs (Intel Xeon)."]}